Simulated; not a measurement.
{"formula": "CuInSe2", "space_group": "P3m1", "property": "optical response and colour of a metal", "method": {"name": "r²SCAN+rVV10", "program": "dft", "known_error": "In our tests on 21 metals, its reflectance near 633 nm missed the measured one by 4 percentage points in the median, but by 19 to 28 in copper, TiN and AuAl₂, and in an earlier test by 38 in VN."}, "notes": ["The spectrum is that of independent particles, without local fields or spin–orbit coupling. The free electrons' damping isn't calculated, but taken as 0.1 eV. The transitions between bands are smeared by 0.1 eV, and their lifetimes, which would smooth peaks and dips, are left out.", "A reflectance is a flat surface's at normal incidence, and the colour is that of its mirror reflection in daylight. They and ε are means over polarisations. The film is free-standing and has that mean ε, and the sunlight is AM1.5G. The sphere is far smaller than the wavelength, and a value for a range is a mean over photon energy.", "r²SCAN+rVV10 puts the filled d bands of Cu too high, so any transitions from them begin too low, in a true metal by some tenths of an eV.", "The remaining notes are on the crystal's structure and ground state.", "r²SCAN+rVV10 puts Cu's and Ag's filled d levels too high, so such a compound's gap is typically 0.6 to 1.1 eV too narrow, and can close."], "caution": "Some of these results are doubtful; see the notes after them.", "values": {"unscreened_plasma_energy_of_free_electrons_eV": null, "polarisation_of_plasmon_and_onset": "none, as they are those of the mean ε", "lowest_plasmon_eV": null, "interband_onset_eV": null, "reflectance_percent": {"450 nm": 31, "550 nm": 33, "633 nm": 31, "650 nm": 30}, "permittivity_at_633_nm": {"ε1": 12, "ε2": 4.2}, "interband_ε2": {"0.5 eV": 4.5, "0.75 eV": 3.0, "1 eV": 1.9, "1.25 eV": 2.5, "1.5 eV": 2.6, "2 eV": 4.6, "3 eV": 5.4, "5 eV": 12}, "colour_CIELAB": {"L*": 64, "a*": -3, "b*": 3, "C*": 4}, "sunlight_absorbed_by_an_opaque_piece_percent": 71, "daylight_through_a_10_nm_film_percent": 46, "width_of_hyperbolic_range_eV": 0.0, "absorption_of_a_small_sphere_in_water_um2_per_um3": {"400 to 700 nm": 8.8, "700 to 1350 nm": 1.8}, "mean_interband_ε2_from_800_to_2500_nm": 2.7}, "structure": {"cell": {"a": 4.074, "c": 6.74}, "sites": [["Cu", "1a", 0, 0, 0], ["In", "1b", "1/3", "2/3", 0.4433], ["Se", "1a", 0, 0, 0.6289], ["Se", "1b", "1/3", "2/3", 0.0683]], "relaxed_in": "r²SCAN+rVV10", "starting_structure": "a calculated one from the Alexandria database"}, "ground_state": {"method": "r²SCAN+rVV10", "program": "dft", "energy_above_hull_meV_per_atom": 67, "magnetic_order": "none"}, "notes_on_the_results": {"notes": ["In this method it is a semimetal, whose few free carriers depend on how the Fermi level is smeared. Their plasma energy comes out about 0.7 eV (0.7 across c and 0.6 along c), which is too rough to count as a value, and the plasmon gets none either.", "Up to 8 eV, the mean ε₂ of the transitions between bands has local peaks of 7.7 at 2.3 eV, 13 at 4.9 eV and 8.8 at 6.2 eV. It is already over 1 at 0.3 eV, the lowest energy that is looked at, so no onset is given.", "At 633 nm, by axis, ε is 9.4 + 2.7i across c and 16 + 7.1i along c. Depending on the polarisation, it reflects 27% across c and 39% along c, a contrast of 12 points.", "Between 0.5 and 5 eV, a small sphere of it in water absorbs with its most prominent peak at 3.84 eV, where its cross-section for each volume is 20 μm² per μm³ and ε is 2.2 + 6.4i for the polarisation that absorbs most. By 5 eV that cross-section has risen further, to 36. The sphere's plasmon needs ε₁ near −3.5 and a small ε₂.", "From 5.04 eV to 5.64 eV, ε₁ is negative for one polarisation and positive for another, and that is the widest of several such stretches. But to count as hyperbolic it has to be larger in size than ε₂ in both, and no such range is 0.05 eV wide. Within that stretch it comes nearest at 5.36 eV, where ε is 2.9 + 7.1i across c and −2.8 + 8.5i along c.", "The remaining notes are on the crystal's structure and ground state.", "The crystal lies 67 meV per atom above another structure of this formula, a measured one (COD 1563481) in space group I-42d."]}, "run_times": {"this_property": ["r²SCAN+rVV10 single point with independent-particle optics (4 atoms, 756 k-points, 28 empty bands): 22 min on 4 vCPUs (AMD EPYC)."]}}